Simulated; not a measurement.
{"material": "amorphous Al₅₀Nb₃₅Ti₁₅ oxide", "nominal_atomic_percent": {"Al": 17.09, "Nb": 11.97, "O": 65.81, "Ti": 5.13}, "how_its_cells_were_made": "The learned potential PET-MAD-S 1.6 cooled 6 melts of about 100 atoms (starting temperature 3300 to 3900 K) at 73 to 86 K/ps, with its pressure corrected to DFT's, to 45% of their starting temperature, and then to 300 K in a few ps. VASP, in r²SCAN+rVV10 without spin, then relaxed each glass's atoms and volume at 0 K. Springs kept the hot anions from pairing. So fast a quench leaves more disorder than a real glass has, and the composition may really crystallise or unmix.", "cell": "Number 3 of 6. One cell's values scatter about the glass's.", "atoms_in_the_cell": {"Al": 18, "Nb": 12, "O": 67, "Ti": 5}, "structure": {"method": "A learned potential's quench, last relaxed in r²SCAN+rVV10 by our DFT code.", "cubic_cell_side_angstrom": 10.577, "positions_angstrom": {"Al": [[4.57, 4.0, 2.37], [9.43, 9.65, 6.83], [9.51, 8.59, 3.78], [4.93, 4.64, 5.39], [6.41, 2.54, 3.51], [9.09, 1.38, 10.47], [1.48, 7.72, 3.17], [10.36, 6.06, 1.85], [4.35, 7.83, 4.85], [8.76, 3.61, 1.77], [1.83, 9.91, 5.55], [4.27, 9.86, 7.32], [7.53, 7.49, 5.7], [6.16, 7.47, 8.66], [2.54, 5.88, 5.68], [2.59, 9.16, 0.47], [3.05, 6.1, 0.89], [6.98, 4.19, 10.46]], "Nb": [[5.14, 8.55, 1.96], [0.61, 0.18, 2.21], [2.58, 1.32, 9.52], [1.02, 8.02, 8.12], [3.95, 1.36, 2.02], [8.12, 8.59, 1.02], [9.77, 5.09, 4.82], [0.69, 4.52, 9.7], [8.98, 6.23, 8.32], [6.04, 10.42, 4.78], [2.52, 2.76, 6.34], [4.12, 4.65, 8.62]], "O": [[0.82, 9.28, 4.19], [9.38, 7.21, 0.84], [2.33, 0.68, 2.82], [7.84, 2.89, 7.56], [10.4, 7.04, 3.46], [2.65, 5.14, 9.97], [6.5, 7.28, 1.23], [1.65, 0.18, 0.18], [1.31, 2.78, 9.66], [9.61, 8.19, 8.11], [8.28, 10.39, 10.47], [5.26, 0.48, 6.43], [7.7, 5.49, 9.45], [0.28, 6.4, 9.12], [9.41, 5.91, 6.55], [9.87, 4.25, 8.47], [3.06, 10.55, 8.36], [7.28, 8.28, 9.78], [10.24, 1.5, 1.2], [5.34, 7.05, 3.38], [7.29, 7.0, 7.39], [7.35, 4.82, 1.57], [2.73, 7.14, 4.25], [6.81, 1.96, 5.24], [4.47, 5.38, 1.46], [4.03, 10.08, 1.14], [4.42, 6.26, 5.78], [1.49, 8.92, 1.83], [0.69, 9.62, 6.94], [6.09, 8.54, 5.46], [5.68, 4.21, 3.84], [6.53, 9.74, 1.73], [8.97, 8.54, 5.48], [5.35, 3.85, 6.91], [4.61, 9.33, 3.69], [1.79, 7.07, 6.83], [8.11, 2.5, 3.02], [7.99, 7.85, 2.97], [1.55, 6.3, 1.79], [10.26, 4.57, 0.67], [9.59, 4.76, 2.9], [6.16, 1.19, 8.75], [2.41, 1.03, 5.66], [7.83, 10.03, 7.5], [10.41, 1.13, 3.74], [5.17, 1.14, 3.6], [3.42, 2.51, 8.03], [3.32, 3.95, 5.01], [5.4, 9.04, 8.38], [3.7, 7.74, 0.83], [2.1, 8.4, 9.52], [7.8, 10.51, 4.23], [9.32, 3.36, 5.31], [8.18, 2.87, 0.2], [3.4, 9.07, 6.0], [0.8, 2.84, 6.87], [9.54, 9.58, 2.24], [9.45, 0.87, 6.25], [5.46, 3.85, 9.66], [7.72, 6.05, 4.62], [0.97, 5.13, 5.08], [3.91, 1.8, 0.06], [4.86, 6.31, 8.7], [5.6, 2.65, 1.86], [9.79, 1.39, 8.86], [3.13, 3.0, 2.33], [2.72, 4.77, 7.26]], "Ti": [[8.91, 1.56, 4.54], [6.91, 6.25, 2.84], [9.61, 2.38, 7.43], [6.98, 10.15, 9.0], [6.28, 2.19, 7.16]]}}, "density": {"method": "The volume that VASP's r²SCAN+rVV10 gave after the learned potential's quench.", "known_error": "It was 4% from the measured density (root mean square) in 45 oxide glasses and dense films.", "g_per_cm3": 4.09}, "thermal_conductivity": {"method": "Calculated by the harmonic theory of Allen and Feldman, in r²SCAN+rVV10 without spin, by our plane-wave PAW DFT code. That relaxed the cell's atoms again at its volume, to 0.003 eV/Å, and found its force constants by perturbation theory, at 500 eV and Γ. They were interpolated to 4×4×4 wavevectors, with the long-ranged forces of the Born charges. A mode's diffusivity sums its couplings to the others by the heat flux, and we gave that sum's delta function a Gaussian's standard deviation of 1.3 meV, which is four spacings of the lower half of the modes. The modes have Bose–Einstein statistics, and the structure is frozen at every temperature. Anharmonicity, the long free paths of sound waves, any electrons' heat and a film's interfaces are left out.", "known_error": "It usually reads low, and it failed its check on films. For about 55 bulk oxide glasses at room temperature, it gave a median 0.8 of the measured value, and 0.65 to 1.1 for eight in ten. About a quarter of those were measured as diffusivities, which we multiplied by our own heat capacities. For 19 oxide and nitride films the median was 0.8 too, but that range was 0.5 to 1.6, and it predicted the changes between one laboratory's films no better than assuming none. In–Zn and In–Ga–Zn oxides read 0.45 to 0.75, and no oxide of Hf or Zr could be checked. Other temperatures are nearly unchecked, and the cold values can be much lower still, as Si₃N₄'s was at 100 K.", "at_300_k_w_per_m_k": 1.11, "along_x_y_and_z_at_300_k_w_per_m_k": [1.11, 1.14, 1.07], "by_temperature_w_per_m_k": {"100 K": 0.475, "150 K": 0.71, "200 K": 0.885, "250 K": 1.01, "300 K": 1.11, "400 K": 1.22, "500 K": 1.29, "600 K": 1.34}}, "dielectric_response": {"method": "Perturbation theory in r²SCAN+rVV10 by our DFT code, on a shifted 2×2×2 mesh, with the ions' part from the harmonic modes at Γ. One soft mode can dominate that part in a cell.", "known_error": "These weren't themselves checked against measurements. In 356 oxide cells both constants were a median 2% above those of a method in VASP, whose static constant erred by about 25% against measured oxides. That one was 1.6 to 1.8 times too high for five of nine films with much La or Zr, and only 0.4 to 0.6 of the four highest measured constants, those of Nb₂O₅, SrTa₂O₆, LaLuO₃ and a bismuth borate.", "electronic_dielectric_constant": 4.07, "static_dielectric_constant": 14.8, "mean_born_charges_e": {"Al": 3.17, "Nb": 5.57, "O": -2.2, "Ti": 4.66}}, "run_times": ["r²SCAN+rVV10 relaxation, perturbation theory with a field and Allen–Feldman sums in our DFT code (102 atoms): 496 s on 16 vCPUs (AMD EPYC)."]}